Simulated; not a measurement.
{"formula": "V7Si", "space_group": "I4/mmm", "property": "electron–phonon coupling and superconductivity", "method": {"name": "Harmonic phonons and their coupling to the electrons by linear response in r²SCAN, without spin–orbit coupling, and then the isotropic Eliashberg equations, with an assumed μ* of 0.13, the conventional value (arXiv:cond-mat/9604124), which we take at the phonons' root mean square energy", "program": "dft", "known_error": "In our tests on 39 superconductors it gave 0.3 to 5.5 times the measured transition temperature, and typically 1.3 times, on 20 its λ was typically 1.5 times the value inferred from experiment, and a few metals that hardly superconduct, or don't, got transitions of up to 12 K."}, "notes": ["The mesh of phonons stands for a supercell 12 Å wide. The electrons' smearing of 0.4 eV, with which the phonons were calculated, can hide a weak charge-density wave. For the sums over the Fermi surface, the phonons and their coupling were interpolated onto a much denser mesh.", "Spin fluctuations are left out, and if they are strong here they would lower the transition, or remove it.", "In our test, V and two compounds of Ni got three to five times their measured transitions, and other crystals that are rich in V, Cr or Ni may too.", "Our own script gets the gap at 0 K, which is Δ and not 2Δ, from the isotropic transition by Mitrović's fit, the coherence length from that gap, and the penetration depth from λ and the plasma energy, as means over directions for a crystal without defects."], "caution": "Some of these results are doubtful; see the notes after them.", "structure": {"cell": {"a": 4.213, "c": 11.82}, "sites": [["V", "2a", 0, 0, 0], ["V", "4e", 0, 0, 0.2515], ["V", "8g", 0, 0.5, 0.128], ["Si", "2b", 0, 0, 0.5]], "relaxed_in": "r²SCAN", "starting_structure": "a calculated one from the Alexandria database"}, "values": {"electron_phonon_coupling_lambda": 1.27, "lambda_by_the_element_that_moves": {"V": 1.17, "Si": 0.1}, "three_lowest_branches_share_of_lambda_percent": 26, "most_strongly_coupled_share_of_the_zone_that_gives_half_of_lambda_percent": 44, "superconducting_temperature_K": 21, "superconducting_temperature_at_other_mu_star_K": {"0.10": 24, "0.16": 18}, "superconducting_temperature_anisotropic_K": 21, "superconducting_temperature_by_mcmillans_formula_K": 20, "superconducting_temperature_by_allen_and_dynes_formula_K": 22, "superconducting_gap_meV": 3.7, "gap_spread_percent": 24, "london_penetration_depth_nm": 78, "coherence_length_nm": 5.6, "sommerfeld_coefficient_with_phonon_enhancement_mJ_per_K2_per_mol_of_formula_units": 63, "states_of_both_spins_at_fermi_level_per_eV_per_atom": 1.47, "plasma_energy_eV": 3.8, "coupling_weighted_logarithmic_mean_phonon_energy_meV": 20, "coupling_weighted_root_mean_square_phonon_energy_meV": 23, "lambda_times_mean_square_phonon_energy_meV2": 690, "phonon_energy_below_which_half_of_lambda_lies_meV": 20, "highest_phonon_energy_meV": 45}, "ground_state": {"method": "r²SCAN", "program": "dft", "energy_above_hull_meV_per_atom": 69, "magnetic_order": "none"}, "notes_on_the_results": {"notes": ["The density of states is averaged over much less than 0.1 eV, and a mean over that range differs from it.", "The anisotropic transition temperature is from equations that let the gap vary over the Fermi surface, and follow the density of states away from the Fermi level. At a quarter of that temperature, the middle 90% of the states at the Fermi level have gaps of 3.13 to 4.01 meV, a spread of 24% of their mean.", "With an eighth of the points on the mesh for the Fermi surface, λ comes out within 1%, and the transition within 0.1 K. The density of states on the mesh for the Fermi surface is 6% above the converged one, so λ is probably about as much too high. The figure that is given for the states at the Fermi level is the converged one, and not the mesh's. There were 2 runs, in which the phonons' mesh, the k-points and the Fermi surface's mesh stood for supercells of the following widths. At 12, 36 and 95 Å, the Fermi surface wasn't well resolved, and λ was 1.27. The run at 12, 36 and 143 Å gave this result. The phonons' own mesh wasn't refined. At q = (0.5, 0, 0.5) in the reciprocal axes of the cell that is given, where a distortion would double the primitive cell, the phonons are merely interpolated, so an instability there could be missed."]}, "run_times": {"this_property": ["r²SCAN single point, 2 runs (8 atoms): 5 s (100 k-points) and 12 s (864 k-points) on 4 vCPUs (Intel Xeon).", "r²SCAN relaxation (8 atoms, 400 k-points, 2 steps): 12 s on 4 vCPUs (Intel Xeon).", "r²SCAN DFPT electron–phonon coupling with its ground state, Boltzmann resistivity and Eliashberg equations, 2 runs (8 atoms, 432 k-points, 16-point q-mesh): 31 min (8,192-point fine k- and q-mesh) and 65 min (27,648-point fine k- and q-mesh) on 60 vCPUs (AMD EPYC).", "Together these used 95 vCPU-hours."]}}